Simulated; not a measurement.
{"material": "ErH₂ on Si(001)", "family": "metallic compounds on silicon and germanium", "design": {"semiconductor": "Si", "face": "(001)", "contact": "ErH2"}, "name": "ErH₂ on Si(001)", "semiconductor": "Si", "semiconductor_face": "(001)", "contact": "ErH2", "contact_structure": "relaxed from COD 9009012", "contact_space_group": "Fm-3m", "spin": "none, so any magnetic order is left out", "terminating_element": null, "segregated_element": null, "method": "Periodic cells of alternating semiconductor and contact, each with two interfaces and its own orientation of the contact, which takes the strain. The learned potential PET-MAD chose each cell's endings and arrangement. Our DFT code then relaxed all but the semiconductor's middle in r²SCAN (PAW, 480 eV). A barrier joins r²SCAN's Fermi level to the bulk's HSE06 band edges through the electrostatic potential in that middle, with spin–orbit coupling in the valence edge. It and the interface energy are means of the cell's two interfaces. The interface energy is against the bulk semiconductor and the strained contact, whose strain energy is the learned potential's, at the chemical potentials given, which are in the middle of any range that is left free, and against the pure element for any added atoms. That with no reservoir has each cell at the potentials that favour it least, of those that the two crystals allow. A relaxation has settled once its forces are under 0.12 eV/Å and the next step promises under 0.03 eV, or once they are under 0.35 eV/Å and two steps have gained under 0.03 eV.", "check_against_measurements": {"summary": "This method failed its comparison with measurements on such contacts. Against published barriers of 12 compound contacts on Si and Ge, half of them sputtered nitrides and most with one reading, it was 0.30 eV off (root mean square). The difference between two contacts was 0.36 eV off, which is worse than the 0.26 eV of predicting none, and had the right sign in only 7 of 18 pairs that differ by 0.2 eV or more. Three of the nitrides, including the worst miss, had an amorphous layer at the interface, which the calculation lacks, but it fails without them too. SiGe and interface energies are unchecked. So these values are this method's, and aren't known to be a real contact's.", "properties": {}}, "known_limit": "Where our DFT code holds a lanthanide's 4f shell in the core, it uses pslibrary's PAW files with an added f projector. That projector was set by agreement with VASP, so a repeat in VASP isn't wholly independent.", "notes": ["with one cell, the barrier is that of the arrangement found, and another search could give a different one", "the 4f electrons of Er are held in the core, as for a trivalent atom", "every interface is clean and at 0 K; the search lets the outer 3 to 4 Å of each crystal mix, which for a reactive metal can take up most or all of the contact, as that may be only 11 Å thick", "the search is short and can miss the lowest arrangement, and the barriers have no image lowering or band bending", "the k-mesh is shifted to leave out the zone's centre, so states at a band's very edge aren't sampled; a negative barrier means that the Fermi level lies in the band, and its size is rough", "VASP supplied the band edges' small steps from the k-mesh to the true extrema, and the spin–orbit shift", "the learned potential was given Y in place of Er"], "caution": "Some of these results are doubtful; see the notes after them.", "electron_barrier_eV": 0.01, "hole_barrier_eV": 1.11, "hse06_band_gap_eV": 1.12, "interface_energy_J_per_m2": 0.41, "interface_energy_with_no_reservoir_J_per_m2": 1.06, "values_are": "means over the cells", "cells_without_a_result": 0, "barrier_standard_error_eV": 0.14, "barrier_standard_error_is": "from the 0.14 eV by which such a contact's cells usually scatter", "chemical_potentials_against_the_elements_eV": {"Si": 0.0, "Er": -1.21, "H": -0.61}, "cells": [{"contact_face": "(100)", "contact_strains_percent": [6.7, 6.7], "area_angstrom2": 59.2, "formula": "H40Er24Si64", "electron_barrier_eV": 0.01, "hole_barrier_eV": 1.11, "interface_energy_J_per_m2": 0.41, "k_mesh": [4, 4, 1], "largest_force_eV_per_angstrom": 0.034, "relaxation_settled": true, "thickest_mixed_layer_angstrom": 0.0, "contact_atoms": 64, "contact_atoms_over_3.6_angstrom_from_the_semiconductors": 32, "structure_from_the_learned_potential": {"lattice_angstrom": [[7.693, 0.0, 0.0], [0.0, 7.693, 0.0], [-1.92, -3.857, 35.612]], "species": ["Er", "Er", "Er", "Er", "H", "H", "H", "H", "H", "H", "H", "H", "Er", "Er", "Er", "Er", "Si", "Si", "Si", "Si", "Si", "Si", "Si", "Si", "Si", "Si", "Si", "Si", "Si", "Si", "Si", "Si", "Si", "Si", "Si", "Si", "Si", "Si", "Si", "Si", "Si", "Si", "Si", "Si", "Si", "Si", "Si", "Si", "Si", "Si", "Si", "Si", "Si", "Si", "Si", "Si", "Si", "Si", "Si", "Si", "Si", "Si", "Si", "Si", "Si", "Si", "Si", "Si", "Si", "Si", "Si", "Si", "Si", "Si", "Si", "Si", "Si", "Si", "Si", "Si", "Er", "Er", "Er", "Er", "H", "H", "H", "H", "H", "H", "H", "H", "Er", "Er", "Er", "Er", "H", "H", "H", "H", "H", "H", "H", "H", "Er", "Er", "Er", "Er", "H", "H", "H", "H", "H", "H", "H", "H", "Er", "Er", "Er", "Er", "H", "H", "H", "H", "H", "H", "H", "H"], "cartesian_positions_angstrom": [[3.849, 1.93, -13.961], [7.695, 5.776, -13.961], [7.695, 1.93, -13.961], [3.849, 5.776, -13.961], [3.848, 3.856, -12.79], [3.848, 7.702, -12.79], [7.694, 7.702, -12.79], [7.694, 3.856, -12.79], [5.771, 1.935, -12.733], [1.925, 5.781, -12.733], [1.925, 1.935, -12.732], [5.771, 5.781, -12.732], [1.926, 3.854, -11.442], [5.773, 3.854, -11.442], [1.926, 7.701, -11.442], [5.773, 7.701, -11.442], [0.005, 1.93, -10.246], [7.698, 5.777, -10.246], [3.852, 1.93, -10.246], [3.852, 5.777, -10.246], [1.93, 5.773, -8.841], [5.776, 1.926, -8.841], [1.93, 1.926, -8.841], [5.776, 5.773, -8.841], [1.925, 7.695, -7.476], [5.774, 7.696, -7.476], [5.773, 3.849, -7.476], [1.926, 3.849, -7.476], [3.849, 3.848, -6.124], [3.849, 0.001, -6.124], [0.002, 3.848, -6.123], [0.003, 0.001, -6.122], [3.846, 5.77, -4.76], [3.846, 1.923, -4.76], [0.0, 5.77, -4.76], [0.0, 1.923, -4.76], [5.77, 1.923, -3.4], [5.77, 5.77, -3.4], [1.923, 1.923, -3.4], [1.923, 5.77, -3.4], [5.77, 3.846, -2.04], [5.77, 7.693, -2.04], [1.923, 3.846, -2.04], [1.923, 7.693, -2.04], [0.0, 0.0, -0.68], [0.0, 3.846, -0.68], [3.846, 0.0, -0.68], [3.846, 3.846, -0.68], [0.0, 1.923, 0.68], [0.0, 5.77, 0.68], [3.846, 1.923, 0.68], [3.846, 5.77, 0.68], [1.923, 5.77, 2.04], [1.923, 1.923, 2.04], [5.77, 5.77, 2.04], [5.77, 1.923, 2.04], [1.923, 7.693, 3.4], [1.923, 3.846, 3.4], [5.77, 7.693, 3.4], [5.77, 3.846, 3.4], [3.846, 3.846, 4.76], [3.846, 0.0, 4.76], [0.0, 3.846, 4.76], [0.0, 0.0, 4.76], [3.846, 5.769, 6.122], [3.845, 1.923, 6.121], [7.692, 5.769, 6.122], [7.692, 1.923, 6.123], [1.922, 5.766, 7.475], [1.923, 1.92, 7.475], [5.767, 1.92, 7.475], [5.769, 5.766, 7.475], [1.922, 3.843, 8.839], [1.922, 7.689, 8.839], [5.768, 3.842, 8.839], [5.768, 7.689, 8.839], [7.69, 7.688, 10.246], [7.69, 3.841, 10.246], [3.843, 7.688, 10.246], [3.843, 3.841, 10.246], [5.762, 5.764, 11.438], [1.916, 1.917, 11.438], [5.762, 1.917, 11.438], [1.916, 5.764, 11.438], [1.918, 7.688, 12.727], [1.918, 3.842, 12.727], [5.764, 3.842, 12.727], [5.764, 7.688, 12.727], [7.688, 5.766, 12.788], [3.841, 5.766, 12.788], [3.841, 1.92, 12.788], [7.687, 1.92, 12.788], [7.689, 3.84, 13.953], [3.843, 7.686, 13.953], [3.843, 3.84, 13.953], [7.689, 7.686, 13.953], [7.69, 5.766, 15.265], [7.69, 1.919, 15.265], [3.844, 5.766, 15.265], [3.844, 1.919, 15.265], [1.918, 3.846, 15.256], [1.918, -0.001, 15.256], [5.765, 3.846, 15.256], [5.765, -0.001, 15.256], [5.768, 1.917, 16.529], [5.768, 5.763, 16.529], [1.922, 1.917, 16.529], [1.922, 5.763, 16.529], [5.77, 3.843, 17.802], [5.77, 7.689, 17.802], [1.923, 3.843, 17.802], [1.923, 7.689, 17.802], [7.691, 1.923, 17.805], [7.691, 5.769, 17.805], [3.845, 1.923, 17.805], [3.844, 5.769, 17.805], [3.848, 7.688, 19.077], [3.848, 3.841, 19.077], [7.694, 7.688, 19.077], [7.694, 3.841, 19.077], [3.849, 1.921, 20.351], [3.849, 5.768, 20.351], [7.696, 1.921, 20.351], [7.696, 5.768, 20.351], [5.771, 0.002, 20.342], [5.771, 3.848, 20.342], [1.924, 0.002, 20.342], [1.924, 3.848, 20.342]]}, "structure_relaxed_in_r2scan": {"lattice_angstrom": [[7.693, 0.0, 0.0], [0.0, 7.693, 0.0], [-1.926, -3.853, 35.094]], "species": ["Er", "Er", "Er", "Er", "H", "H", "H", "H", "H", "H", "H", "H", "Er", "Er", "Er", "Er", "Si", "Si", "Si", "Si", "Si", "Si", "Si", "Si", "Si", "Si", "Si", "Si", "Si", "Si", "Si", "Si", "Si", "Si", "Si", "Si", "Si", "Si", "Si", "Si", "Si", "Si", "Si", "Si", "Si", "Si", "Si", "Si", "Si", "Si", "Si", "Si", "Si", "Si", "Si", "Si", "Si", "Si", "Si", "Si", "Si", "Si", "Si", "Si", "Si", "Si", "Si", "Si", "Si", "Si", "Si", "Si", "Si", "Si", "Si", "Si", "Si", "Si", "Si", "Si", "Er", "Er", "Er", "Er", "H", "H", "H", "H", "H", "H", "H", "H", "Er", "Er", "Er", "Er", "H", "H", "H", "H", "H", "H", "H", "H", "Er", "Er", "Er", "Er", "H", "H", "H", "H", "H", "H", "H", "H", "Er", "Er", "Er", "Er", "H", "H", "H", "H", "H", "H", "H", "H"], "cartesian_positions_angstrom": [[3.848, 1.927, -13.782], [7.695, 5.774, -13.782], [7.695, 1.927, -13.782], [3.848, 5.774, -13.782], [3.848, 3.851, -12.7], [3.848, 7.697, -12.7], [7.695, 7.697, -12.7], [7.695, 3.851, -12.7], [5.772, 1.927, -12.613], [1.925, 5.774, -12.613], [1.925, 1.927, -12.613], [5.772, 5.774, -12.613], [1.925, 3.85, -11.406], [5.771, 3.85, -11.406], [1.925, 7.697, -11.406], [5.771, 7.697, -11.406], [0.002, 1.927, -10.292], [7.695, 5.773, -10.292], [3.848, 1.927, -10.292], [3.848, 5.773, -10.292], [1.925, 5.772, -8.873], [5.771, 1.925, -8.873], [1.925, 1.925, -8.873], [5.771, 5.772, -8.873], [1.924, 7.694, -7.501], [5.77, 7.694, -7.501], [5.77, 3.848, -7.501], [1.924, 3.848, -7.501], [3.847, 3.847, -6.135], [3.847, 0.0, -6.135], [0.0, 3.847, -6.135], [0.0, 0.0, -6.135], [3.846, 5.77, -4.76], [3.846, 1.923, -4.76], [0.0, 5.77, -4.76], [0.0, 1.923, -4.76], [5.77, 1.923, -3.4], [5.77, 5.77, -3.4], [1.923, 1.923, -3.4], [1.923, 5.77, -3.4], [5.77, 3.846, -2.04], [5.77, 7.693, -2.04], [1.923, 3.846, -2.04], [1.923, 7.693, -2.04], [0.0, 0.0, -0.68], [0.0, 3.846, -0.68], [3.846, 0.0, -0.68], [3.846, 3.846, -0.68], [0.0, 1.923, 0.68], [0.0, 5.77, 0.68], [3.846, 1.923, 0.68], [3.846, 5.77, 0.68], [1.923, 5.77, 2.04], [1.923, 1.923, 2.04], [5.77, 5.77, 2.04], [5.77, 1.923, 2.04], [1.923, 7.693, 3.4], [1.923, 3.846, 3.4], [5.77, 7.693, 3.4], [5.77, 3.846, 3.4], [3.846, 3.846, 4.76], [3.846, 0.0, 4.76], [0.0, 3.846, 4.76], [0.0, 0.0, 4.76], [3.846, 5.769, 6.15], [3.846, 1.923, 6.151], [7.693, 5.769, 6.15], [7.693, 1.923, 6.15], [1.923, 5.769, 7.53], [1.923, 1.922, 7.53], [5.769, 1.922, 7.53], [5.77, 5.769, 7.53], [1.922, 3.845, 8.917], [1.922, 7.692, 8.917], [5.769, 3.845, 8.917], [5.769, 7.692, 8.917], [7.692, 7.69, 10.345], [7.692, 3.844, 10.345], [3.845, 7.69, 10.345], [3.845, 3.844, 10.345], [5.768, 5.767, 11.495], [1.922, 1.921, 11.495], [5.768, 1.921, 11.495], [1.922, 5.767, 11.495], [1.922, 7.69, 12.728], [1.922, 3.844, 12.728], [5.768, 3.844, 12.728], [5.768, 7.69, 12.728], [7.691, 5.767, 12.814], [3.845, 5.767, 12.814], [3.845, 1.921, 12.814], [7.691, 1.921, 12.814], [7.692, 3.844, 13.924], [3.845, 7.69, 13.924], [3.845, 3.844, 13.924], [7.692, 7.69, 13.924], [7.692, 5.767, 15.18], [7.692, 1.921, 15.18], [3.845, 5.767, 15.18], [3.845, 1.921, 15.18], [1.922, 3.844, 15.17], [1.922, -0.003, 15.17], [5.768, 3.844, 15.17], [5.768, -0.003, 15.17], [5.769, 1.921, 16.415], [5.769, 5.767, 16.415], [1.922, 1.921, 16.415], [1.922, 5.767, 16.415], [5.769, 3.844, 17.638], [5.769, 7.69, 17.638], [1.922, 3.844, 17.638], [1.922, 7.69, 17.638], [7.692, 1.921, 17.634], [7.692, 5.767, 17.634], [3.845, 1.921, 17.634], [3.845, 5.767, 17.634], [3.846, 7.69, 18.846], [3.846, 3.844, 18.846], [7.692, 7.69, 18.846], [7.692, 3.844, 18.846], [3.846, 1.921, 20.085], [3.846, 5.767, 20.085], [7.692, 1.921, 20.085], [7.692, 5.767, 20.085], [5.769, -0.003, 20.072], [5.769, 3.844, 20.072], [1.923, -0.003, 20.072], [1.923, 3.844, 20.072]]}}], "notes_on_the_results": {"notes": ["at electron barriers under 0.11 eV the Fermi level is inside r²SCAN's own conduction band, whose electrons may hold the barrier up", "the search could add or remove atoms at the chemical potentials given, as if from a reservoir, and the interface energy includes what that gained; had the two crystals been their only source, with pure elements left over, the same cells would give 1.06 J/m², or less if those elements reacted in turn"]}, "run_times": ["structure search with the learned potential PET-MAD, 5 runs (128 to 276 atoms): 440 to 1,701 s each on 16 vCPUs (AMD EPYC, Intel Xeon).", "r²SCAN relaxation in our DFT code (128 atoms): 80 s on 16 vCPUs (AMD EPYC).", "r²SCAN single point in our DFT code (128 atoms): 237 s on 16 vCPUs (AMD EPYC)."]}